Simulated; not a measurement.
{"formula": "Fe2RhPt", "space_group": "Pmmm", "property": "electric field gradients and quadrupole couplings", "method": {"name": "r²SCAN", "program": "dft", "known_error": "These runs use the DFT code's usual PAW data, as the ground state did."}, "notes": ["The gradients are for atoms at rest. Vzz is the tensor's principal value of largest size.", "Spin–orbit coupling is left out, which can move the gradients at and beside Pt. In our tests it moved some heavy elements' by next to nothing, and Bi's in Bi₂Se₃ by over half.", "We haven't compared a gradient at Pt with measurement, so the known error doesn't cover it.", "The gradients are those of the magnetic state, whose order, uneven filling of the orbitals or slight distortion can give a site a gradient or an asymmetry that the structure's symmetry forbids. Where it makes a site's atoms differ, the largest is given.", "The remaining notes are on the crystal's structure and ground state.", "r²SCAN puts the magnetic metals Cr, Fe and Co too low in energy beside many of their compounds, so one that has been made can seem unstable, most of all where that element is among its competing phases.", "r²SCAN can give a metal moments that are too large, or that the real one lacks, and can choose the wrong order."], "caution": "Some of these results are doubtful; see the notes after them.", "values": {"sites": {"Fe": {"Vzz_1e21_V_per_m2": -0.84, "asymmetry": 0.12}, "Rh": {"Vzz_1e21_V_per_m2": 1.98, "asymmetry": 0.67}, "Pt": {"Vzz_1e21_V_per_m2": 7.95, "asymmetry": 0.55, "Vzz_axis": "along b"}}}, "structure": {"cell": {"a": 2.793, "b": 3.463, "c": 5.595}, "sites": [["Fe", "2q", 0, 0, 0.2426], ["Rh", "1f", 0.5, 0.5, 0], ["Pt", "1h", 0.5, 0.5, 0.5]], "relaxed_in": "r²SCAN", "starting_structure": "a calculated one from the Alexandria database"}, "ground_state": {"method": "r²SCAN", "program": "dft", "energy_above_hull_meV_per_atom": 23, "magnetic_order": "antiferromagnetic"}, "notes_on_the_results": {"notes": ["By Löwdin's projections in the DFT code, Pt's d orbitals hold 9.04 electrons, and dxy + dx²−y² − (dxz + dyz)/2 − dz² is −0.06, with z along the axis of Vzz. These counts move charge from anions to cations, so they compare only between sites with like neighbours, and to about 0.03 electron. A positive imbalance makes Vzz more positive, but uneven p orbitals, which aren't counted, often outweigh it.", "The gradient at Pt is what is left of large parts that cancel.", "At Fe and Rh, a coarser mesh of k-points may change the gradient by up to a quarter, or by 0.04 × 10²¹ V/m² where it is small."]}, "run_times": {"this_property": ["r²SCAN single point with electric field gradients (8 atoms, 3,600 k-points, spin-polarised): 2.4 min on 16 vCPUs (Intel Xeon).", "r²SCAN single point with electric field gradients on a coarser k-mesh as a check (8 atoms, 1,764 k-points, spin-polarised): 59 s on 16 vCPUs (Intel Xeon).", "r²SCAN single point (8 atoms, 810 k-points, spin-polarised): 31 s on 16 vCPUs (Intel Xeon).", "Together these used 62 vCPU-minutes."]}}